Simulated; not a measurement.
{"formula": "TeO2", "space_group": "P2_12_12_1", "property": "point defect", "of": {"defect": "Fe on Te's site"}, "method": {"name": "r²SCAN supercell at one k-point, searched from several starting structures in PBEsol, relaxed in VASP, given its energies by single points in our DFT code, corrected for its size, and set against HSE06's band edges", "program": "VASP 6.6.1 for the supercells' structures, with our DFT code for their energies, our DFT code for the band edges and the permittivity, and pydefect 0.10.1 for the correction", "known_error": "Twenty-nine levels of Ti to Cu, nearly all in tetrahedral semiconductors, were 0.2 eV from measured ones on average, but both in gaps of over 3.5 eV were 0.8 too high; formation energies were 0.5 eV off for Schottky and Frenkel pairs, nearly all in halides, and a like calculation of neutral oxygen vacancies was 0.8 eV off. All those tests but the oxygen vacancies' had VASP's energies for the supercells, and not our DFT code's. The cells weren't relaxed again in our DFT code, which would usually change the energies only slightly. A capture's relaxation and emission peak are more sensitive to that."}, "notes": ["Charges from +2 to −4 were calculated, in a supercell of 48 atoms whose images lie 9.8 Å apart. There, at one mean-value k-point, away from Γ, VASP relaxed 34 defect structures with PBEsol, and then, with r²SCAN, the best at each charge that the defect held. A relaxation stops, often at its first step in the second functional, once it is predicted to gain under 4 meV more in the first or 8 meV in the second, and that gain is counted. One that runs out of steps may have up to 50 meV left. The size correction (after Kumagai and Oba) uses a static permittivity of 11 to 22 by axis.", "The remaining notes are on the crystal's structure and ground state.", "The gap in r²SCAN is typically 20 to 30% too narrow, by our tests.", "With spin–orbit coupling a gap in r²SCAN is usually too narrow, so it needn't be nearer the real one than the gap without."], "caution": "Some of these results are doubtful; see the notes after them.", "structure": {"cell": {"a": 4.433, "b": 4.882, "c": 8.785}, "sites": [["Te", "4a", 0.1184, 0.0321, 0.3975], ["O", "4a", 0.1712, 0.2464, 0.2246], ["O", "4a", 0.2252, 0.3572, 0.5397]], "relaxed_in": "r²SCAN", "starting_structure": "a measured one from the Crystallography Open Database"}, "values": {"host_band_gap_eV": 4.25, "stable_charges": [2, 1, 0, -1, -2, -4], "transition_levels": [{"charges": "+2/+1", "above_valence_band_eV": 0.25, "below_conduction_band_eV": 4.0}, {"charges": "+1/0", "above_valence_band_eV": 1.01, "below_conduction_band_eV": 3.24}, {"charges": "0/-1", "above_valence_band_eV": 1.26, "below_conduction_band_eV": 2.98}, {"charges": "-1/-2", "above_valence_band_eV": 3.0, "below_conduction_band_eV": 1.24}, {"charges": "-2/-4", "above_valence_band_eV": 3.83, "below_conduction_band_eV": 0.42}], "formation_energy_with_fermi_level_at_valence_band_top_eV": {"+2": 0.85, "+1": 1.09, "0": 2.1, "-1": 3.36, "-2": 6.37, "-3": 10.36, "-4": 14.03}, "formation_energy_with_fermi_level_in_mid_gap_eV": 1.24, "growth_for_these_energies": {"favours_the_defect": "most", "chemical_potentials_from_elements_at_0_K_eV": {"Fe": -2.39, "Te": -0.74}, "in_equilibrium_with": ["solid Fe₂TeO₆ from the Materials Project"]}, "unpaired_electrons": {"+2": 2, "+1": 3, "0": 4, "-1": 5, "-2": 4, "-4": 4}, "capture_of_a_carrier": {"charge_before": 0, "captures": "electron", "zero_phonon_line_eV": 2.98, "relaxation_energy_eV": 1.28, "mean_phonon_energy_meV": 76, "huang_rhys_factor": null, "classical_barrier_to_nonradiative_capture_eV": null, "emission_peak_if_radiative_eV": 1.7, "emission_width_at_300_K_eV": 0.78}}, "ground_state": {"method": "r²SCAN", "program": "our DFT code", "energy_above_hull_meV_per_atom": 0, "magnetic_order": "none"}, "notes_on_the_results": {"notes": ["Aligned by the mean electrostatic potential, HSE06's valence-band top lies 0.50 eV below r²SCAN's, and its conduction-band bottom 0.28 eV above r²SCAN's, whose gap is 3.46 eV with the supercell's settings. These values leave out spin–orbit coupling, which narrows the ground state's gap by 0.13 eV. Unless it is said below, a deep level stays put while those edges move, so its depth changes by that edge's shift.", "The formation energies and levels are from single points in our DFT code with r²SCAN, at the same k-point, on the structures that VASP relaxed: the perfect cell's and the defect's at charges of +2, +1, 0, −1, −2, −3 and −4. The elements' energies are our DFT code's too, as the chemical potentials are. The structures, the spins, the orbitals that decide which states count and the relaxation that follows a capture are VASP's. So are r²SCAN's own gap and band edges above, and the energy by which the perfect crystal traps a carrier, which therefore compares only roughly with the energies here.", "The level (−2/−4) takes more than one electron at once (negative U), and there the charge −3 lies 0.16 eV higher.", "At a charge of −2, with four unpaired electrons and 92% of the atoms' spin on one Fe, it has 4 O at 1.90 to 2.04 Å, where Te had 4 O at 1.86 to 2.18 Å, and lies 0.6 Å off the site. At a charge of −1, with five unpaired electrons and 84% of the atoms' spin on one Fe, it has 4 O at 1.82 to 1.94 Å, where Te had 4 O at 1.86 to 2.18 Å, and lies 0.4 Å off the site. At a charge of 0, with four unpaired electrons and 83% of the atoms' spin on one Fe, it has 4 O at 1.71 to 1.84 Å, where Te had 4 O at 1.86 to 2.18 Å, and lies 0.5 Å off the site. At a charge of −4, with four unpaired electrons and 90% of the atoms' spin on one Fe, it has 4 O at 2.04 to 2.09 Å, where Te had 4 O at 1.86 to 2.18 Å, and lies 0.6 Å off the site, and one O atom has moved 1.1 Å off its site. At a charge of +1, with three unpaired electrons and 79% of the atoms' spin on one Fe, it has 4 O at 1.64 to 1.81 Å, where Te had 4 O at 1.86 to 2.18 Å, and lies 0.4 Å off the site, and one O atom has moved 0.9 Å towards the defect's site.", "At a charge of 0 the defect can capture an electron from the conduction-band bottom, which frees 2.98 eV. The atoms then move, and give 1.28 eV to phonons, so the emission peaks at 1.70 eV. Of that relaxation, 0.41 eV is the correction for the cell's size, mostly for the ions' polarisation beyond it. The motion and its forces are only those within the cell. By the forces that set off that motion, the phonons' mean energy is 76 meV. That makes the band 0.74 eV wide at half its height in the cold, and 0.78 eV at 300 K. The classical barrier to capture and the Huang–Rhys factor are too sensitive to the small forces that were left on the initial structure to be given. Any error in HSE06's gap passes into these energies. Stiff modes rule the phonons' mean energy, so a Huang–Rhys factor made from it would be a lower bound. This isn't the light of a transition within Fe's own d or f shells, which wasn't calculated. The electron is taken from its band's edge, though by this method it first traps itself in this crystal, by 0.62 eV, which would lower the zero-phonon line by as much. In our tests in GaN, this method's emission peaks were 0.15 to 0.9 eV too low.", "At a charge of +2 at least one starting structure didn't settle, or rearranged the whole cell, and is left out. Where Fe has a partly filled d or f shell, its levels are less sure, since r²SCAN misplaces such a shell. That near the valence-band top, and at so high a charge, (+2/+1) may not lie in the gap at all, given the error of the correction for the cell's size.", "O₂ is taken as no richer than at 1000 K and 1 bar, and all else is at 0 K. With the Fermi level less than 1.06 eV below the conduction-band bottom its energy is below zero, so it would form until it had pushed the Fermi level back.", "The size correction reaches 2.1 eV, so the energy at a charge of −4 is less sure. The level (+2/+1) lies inside r²SCAN's own valence band, and would leave the gap if it moved with that edge to HSE06's. By this method, the last electron at a charge of −4 is bound hardly more deeply, if at all, than one that traps itself in the perfect crystal, which gains 0.62 eV with its self-interaction avoided. So it may belong or pass to the host, and that charge may not be stable. Its structure at a charge of +2 isn't described here, and may differ by bonds that are broken or made. Only the nearest neighbours are listed, so longer bonds may be left out. HSE06 often makes so wide a gap too narrow, by a few tenths of an eV or, in the widest, by over 2 eV, so levels may lie further from one edge or both than is given, and one just inside the true gap may be missed. The edges' error also passes into the formation energies of charged states, and of those with a shallow or localised carrier."]}, "run_times": {"this_property": ["Our DFT code, r²SCAN single point, 9 runs: from 8 s (12 atoms, 48 k-points) to 59 s (48 atoms, 1 k-point, spin-polarised, charged cell) on 4 vCPUs, summing to 6.4 min.", "Our DFT code, HSE06 single point with band energies (12 atoms, 32 k-points, bands at 4 k-points): 43 s on 16 vCPUs (AMD EPYC).", "Our DFT code, r²SCAN single point with band energies (12 atoms, 108 k-points, bands at 4 k-points): 9 s on 4 vCPUs (AMD EPYC).", "Our DFT code, r²SCAN DFPT Γ-point phonons, permittivity and Born charges with their ground state (12 atoms, 48 k-points, further k-points of its own for the field's response): 21 s on 16 vCPUs (AMD EPYC).", "pydefect, finite-size charge corrections, 40 runs: 2 to 3 s each on 4 vCPUs, summing to 83 s.", "Its runs, timed or not, include those on the perfect crystal, and any on an element, but not those behind its hull of competing phases."]}}